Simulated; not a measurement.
{"formula": "Nb5Ge3", "space_group": "I4/mcm", "property": "Raman spectrum", "method": {"name": "harmonic modes at Γ, from force constants by perturbation theory in r²SCAN", "program": "The DFT code, with our own scripts for the modes and their symmetries", "known_error": "In our tests on 8 metals, half of 23 measured Raman lines were met within 2.1%, but three were 13 to 15% off."}, "notes": ["Only a few kinds of bond are examined in naming a mode's motion, so it may also stretch others.", "The lines' areas aren't calculated.", "The k-points can move a metal's low modes far: in our tests a denser mesh raised one by half in one metal, and made a large imaginary one real in another."], "caution": "Some of these results are doubtful; see the notes after them.", "values": {"lines_allowed_by_symmetry": 15, "strongest_line_cm-1": null, "strongest_line_percent_of_area": null, "strongest_line_efficiency_1e-9_per_cm_per_sr": null, "total_efficiency_1e-9_per_cm_per_sr": null, "lines": [{"frequency_cm-1": 89, "symmetry": "Eg", "kinetic_energy_and_motion": "Nb 54%, Ge 46%"}, {"frequency_cm-1": 109, "symmetry": "B1g", "kinetic_energy_and_motion": "Nb 57%, Ge 43%"}, {"frequency_cm-1": 135, "symmetry": "Eg", "kinetic_energy_and_motion": "Nb 94%"}, {"frequency_cm-1": 157, "symmetry": "Eg", "kinetic_energy_and_motion": "Ge 55%, Nb 45%; stretches Nb–Ge"}, {"frequency_cm-1": 163, "symmetry": "A1g", "kinetic_energy_and_motion": "Nb 62%, Ge 38%"}, {"frequency_cm-1": 172, "symmetry": "B2g", "kinetic_energy_and_motion": "Nb 71%, Ge 29%"}, {"frequency_cm-1": 181, "symmetry": "B1g", "kinetic_energy_and_motion": "Nb 93%"}, {"frequency_cm-1": 182, "symmetry": "B2g", "kinetic_energy_and_motion": "Nb 100%"}, {"frequency_cm-1": 197, "symmetry": "A1g", "kinetic_energy_and_motion": "Nb 95%"}, {"frequency_cm-1": 208, "symmetry": "Eg", "kinetic_energy_and_motion": "Nb 80%, Ge 20%"}, {"frequency_cm-1": 232, "symmetry": "B2g", "kinetic_energy_and_motion": "Ge 58%, Nb 42%"}, {"frequency_cm-1": 235, "symmetry": "Eg", "kinetic_energy_and_motion": "Ge 73%, Nb 27%; stretches Nb–Ge"}, {"frequency_cm-1": 266, "symmetry": "B1g", "kinetic_energy_and_motion": "Ge 50%, Nb 50%; stretches Nb–Ge"}, {"frequency_cm-1": 271, "symmetry": "A1g", "kinetic_energy_and_motion": "Ge 57%, Nb 43%; stretches Nb–Ge"}, {"frequency_cm-1": 321, "symmetry": "B2g", "kinetic_energy_and_motion": "Nb 86%"}], "optical_modes_by_where_symmetry_allows_them": {"Raman": "3A1g + 3B1g + 4B2g + 5Eg", "infrared": "3A2u + 7Eu", "neither Raman nor infrared": "A1u + 4A2g + 2B1u + B2u"}}, "structure": {"cell": {"a": 10.188, "c": 5.138}, "sites": [["Nb", "4b", 0, 0.5, 0.25], ["Nb", "16k", 0.0758, 0.2222, 0], ["Ge", "4a", 0, 0, 0.25], ["Ge", "8h", 0.1654, 0.6654, 0]], "relaxed_in": "r²SCAN", "starting_structure": "a calculated one from the Materials Project"}, "ground_state": {"method": "r²SCAN", "program": "dft", "energy_above_hull_meV_per_atom": 13, "magnetic_order": "none"}, "notes_on_the_results": {"notes": ["In r²SCAN the crystal has no gap, so any laser would be in resonance.", "A separate calculation of its harmonic spectrum, by frozen waves, found no imaginary mode at its own wavevectors.", "The remaining notes are on the crystal's structure and ground state.", "The crystal lies 13 meV per atom above another structure of this formula, one from Alexandria in space group I4/mcm too but with its atoms arranged differently."]}, "run_times": {"this_property": ["r²SCAN DFPT Γ-point phonons with their ground state (16 atoms, 320 k-points): 24 min on 16 vCPUs (AMD EPYC)."]}}